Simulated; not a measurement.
{"formula": "La2CuAg", "space_group": "Amm2", "property": "orbital make-up of the electronic states", "method": {"name": "r²SCAN, with Löwdin's projections of the states", "program": "our DFT code", "known_error": "In our tests on 61 crystals, our DFT code and VASP agreed within 0.05 eV on a centre and 1 point on a share nine times in ten, but another choice of orbitals often changes a share by 10 to 60% of itself, and typically moves a centre by 0.1 eV, or by 0.3 for an early metal's d and 0.7 for a metal's p."}, "notes": ["Our DFT code projects the states on free atoms' orbitals, made orthogonal by Löwdin's method, and our own script averages over energy, so counts and shares are approximate.", "A shell's centre is the mean energy of the middle 80% of its filled states, over all its element's atoms, and its marks are the means around their 10% and 90% points. Its count includes its share of the bonds, so a formally empty shell has one too.", "Energies are from the Fermi level, and states are counted down to −12 eV, or −17 for La 5d. A shell may have gaps between its marks, so its centre is a mean and needn't be a level. Weight in a distant band can pull a mark far out, and the centre too.", "Densities of states are of both spins, and are converged to about 5%, except beside narrow peaks and in dips. Those at the Fermi level are averaged over about 0.1 eV, so beside a steep edge they take in its tail.", "The rest of the states lies in shells that aren't named, such as most elements' outer s, or in no orbital, as between the atoms. Most metals' empty p shells aren't projected on, so their neighbours' counts and shares take in part of that weight.", "The d shell of La is wide enough to take in part of the neighbours' states, so its weight in the filled states and at the Fermi level can be too high.", "The f shell of La is empty in the free atom, so its count is mixed in from other states, and its weight in the filled states and at the Fermi level depends much on the projection."], "caution": "The crystal's structure or ground state is in some doubt; see the notes after the results.", "structure": {"cell": {"a": 4.75, "b": 4.083, "c": 11.141}, "sites": [["La", "2a", 0, 0, 0], ["La", "2b", 0.5, 0, 0.2826], ["Cu", "2a", 0, 0, 0.7103], ["Ag", "2b", 0.5, 0, 0.573]], "relaxed_in": "r²SCAN", "starting_structure": "a calculated one from the Alexandria database"}, "values": {"filled_shells": {"La 5d": {"electrons_per_atom": 2.3, "centre_eV": -1.57, "lower_mark_eV": -4.4, "upper_mark_eV": -0.2}, "La 4f": {"electrons_per_atom": 0.1, "centre_eV": -1.49, "lower_mark_eV": -4.9, "upper_mark_eV": -0.1}, "Cu 3d": {"electrons_per_atom": 9.7, "centre_eV": -3.04, "lower_mark_eV": -3.3, "upper_mark_eV": -2.7}, "Ag 4d": {"electrons_per_atom": 9.7, "centre_eV": -5.47, "lower_mark_eV": -5.7, "upper_mark_eV": -5.1}}, "states_at_the_fermi_level_per_eV_per_atom": 0.84, "mean_states_per_eV_per_atom_in_ranges_from_the_fermi_level": {"−1.5 to 0 eV": 0.65, "−0.3 to 0 eV": 0.8, "0 to 0.3 eV": 0.93, "0 to 1.5 eV": 1.28}, "shares_at_the_fermi_level_percent": {"La 5d": 71, "La 4f": 7, "Cu 3d": 2, "Ag 4d": 1, "the rest": 19}, "states_at_the_fermi_level_per_eV_per_atom_of_its_element": {"La 5d": 1.18, "La 4f": 0.12, "Cu 3d": 0.067, "Ag 4d": 0.042}}, "ground_state": {"method": "r²SCAN", "program": "our DFT code", "energy_above_hull_meV_per_atom": 33, "magnetic_order": "ferromagnetic", "kind_of_order_is_decided_in_this_method": false}, "notes_on_the_results": {"notes": ["Within 1.5 eV of the Fermi level the density of states, per eV and atom and averaged over about 0.1 eV, is highest (1.87) at +0.90 eV. Within 1.5 eV of the Fermi level it is lowest (0.16) at the lower end of that range.", "The remaining notes are on the crystal's structure and ground state.", "The crystal's relaxation began in space group Pm with 4 atoms in the primitive cell, and ended within 0.03 Å of the higher symmetry of space group Amm2.", "Another structure of this formula, one from OQMD in space group Pmc2_1, lies 16 meV per atom below the crystal.", "The magnetic order is undecided, since a rougher run with opposed spins, which are slight within the atomic spheres, ended near or below parallel spins and wasn't followed up. DFT often gives a metal weak moments that the real one lacks, so this one's may not be real."]}, "run_times": {"this_property": ["Our DFT code, r²SCAN single point with density of states (4 atoms, 648 k-points, 4,046-point k-mesh for the density of states, spin-polarised): 65 s on 16 vCPUs (Intel Xeon)."]}}